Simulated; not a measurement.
{"formula": "K3CaHP2O8", "space_group": "C2/m", "property": "electric field gradients and quadrupole couplings", "method": {"name": "r²SCAN", "program": "dft", "known_error": "In our tests on 74 crystals, 83 quadrupole couplings of various elements lay typically 10% from the measured ones, and within 25% four times in five, though small ones can be far off."}, "notes": ["The gradients are for atoms at rest. Vzz is the tensor's principal value of largest size. A coupling is the size of eQVzz/h, for the isotope's tabulated quadrupole moment Q (Stone, IAEA, INDC(NDS)-0833, 2021). A site's number counts its element's sites in the structure's order.", "Our tests had no ²H. Where water or a CH₃, NH₃ or NH₄ group turns, a measured coupling is an average, and can be far smaller.", "The remaining notes are on the crystal's structure and ground state.", "The gap in r²SCAN is typically 20 to 30% too narrow, by our tests."], "caution": "Some of these results are doubtful; see the notes after them.", "values": {"sites": {"K1": {"Vzz_1e21_V_per_m2": -1.71, "asymmetry": 0.76, "Vzz_axis": "at 20° to its shortest bond (to O)", "isotope": "39K", "quadrupole_coupling_size_MHz": 2.49, "highest_NQR_line_MHz": 1.36}, "K2": {"Vzz_1e21_V_per_m2": 0.77, "asymmetry": 0.62, "Vzz_axis": "at 41° to its shortest bond (to O)", "isotope": "39K", "quadrupole_coupling_size_MHz": 1.12, "highest_NQR_line_MHz": 0.594}, "Ca": {"Vzz_1e21_V_per_m2": 0.39, "asymmetry": 0.88, "isotope": "43Ca", "quadrupole_coupling_size_MHz": 0.389, "highest_NQR_line_MHz": 0.077}, "H": {"Vzz_1e21_V_per_m2": 0.28, "asymmetry": 0.98, "isotope": "2H", "quadrupole_coupling_size_MHz": 0.019, "highest_NQR_line_MHz": 0.019}, "P": {"Vzz_1e21_V_per_m2": 1.49, "asymmetry": 0.5}, "O1": {"Vzz_1e21_V_per_m2": 8.24, "asymmetry": 0.08, "isotope": "17O", "quadrupole_coupling_size_MHz": 5.1, "highest_NQR_line_MHz": 1.53}, "O2": {"Vzz_1e21_V_per_m2": 8.86, "asymmetry": 0.63, "isotope": "17O", "quadrupole_coupling_size_MHz": 5.48, "highest_NQR_line_MHz": 1.54}, "O3": {"Vzz_1e21_V_per_m2": 8.19, "asymmetry": 0.04, "isotope": "17O", "quadrupole_coupling_size_MHz": 5.07, "highest_NQR_line_MHz": 1.52}}}, "structure": {"cell": {"a": 9.881, "b": 5.725, "c": 7.398, "beta": 94.57}, "sites": [["K", "2a", 0, 0, 0], ["K", "4i", 0.331, 0, 0.3125], ["Ca", "2c", 0, 0, 0.5], ["H", "2b", 0, 0.5, 0], ["P", "4i", 0.3396, 0, 0.7529], ["O", "4i", 0.1847, 0, 0.7204], ["O", "4i", 0.3789, 0, 0.9627], ["O", "8j", 0.099, 0.2801, 0.3281]], "relaxed_in": "r²SCAN", "starting_structure": "a calculated one from the Materials Project"}, "ground_state": {"method": "r²SCAN", "program": "dft", "energy_above_hull_meV_per_atom": 0, "magnetic_order": "none"}, "notes_on_the_results": {"notes": ["Where the asymmetry is near 1, Vzz's sign and axis say little."]}, "run_times": {"this_property": ["r²SCAN single point with electric field gradients (15 atoms, 192 k-points): 4 s on 16 vCPUs (AMD EPYC)."]}}